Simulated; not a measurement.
{"formula": "HfS2", "space_group": "R-3m", "property": "point defect", "of": {"defect": "N on S's site"}, "method": {"name": "HSE06 supercell at one k-point, with the atoms held where r²SCAN+rVV10 left them after a search in PBEsol, and corrected for its size", "program": "VASP 6.6.1, with our DFT code for the band gap and the permittivities, and pydefect 0.10.1 for the correction", "known_error": "Only two deep acceptors' levels were checked, which were 0.06 and 0.13 eV deeper than measured."}, "notes": ["Charges from +1 to −1 were calculated, in a supercell of 48 atoms whose images lie 10.3 Å apart. There, at one mean-value k-point, away from Γ, VASP relaxed eight defect structures with PBEsol, and then, with r²SCAN+rVV10, the best at each charge that the defect held. A relaxation stops, often at its first step in the second functional, once it is predicted to gain under 4 meV more in the first or 8 meV in the second, and that gain is counted. One that runs out of steps may have up to 50 meV left. The size correction (after Kumagai and Oba) uses a static permittivity of 5 to 36 by axis.", "VASP then ran HSE06 on three of the defect's structures and on the perfect cell, with the atoms held. Those are the states that were stable in r²SCAN or might become so, and the hybrid hasn't tested any other charge. The valence-band top is the perfect cell's highest level, moved by r²SCAN's step from its k-point to the true top, and the gap of 1.8 eV is HSE06's by our DFT code. These values leave out spin–orbit coupling, which hardly changes the ground state's gap.", "Only the nearest neighbours are listed, so longer bonds may be left out.", "The remaining notes are on the crystal's structure and ground state.", "The gap in r²SCAN+rVV10 is typically 20 to 30% too narrow, by our tests."], "caution": "Some of these results are doubtful; see the notes after them.", "structure": {"cell": {"a": 3.633, "c": 18.021}, "sites": [["Hf", "3a", 0, 0, 0], ["S", "6c", 0, 0, 0.2536]], "relaxed_in": "r²SCAN+rVV10", "starting_structure": "a calculated one from the Alexandria database"}, "values": {"host_band_gap_eV": 1.78, "stable_charges": [1, -1], "further_charges_may_be_stable": true, "transition_levels": [{"charges": "+1/-1", "above_valence_band_eV": 0.04, "below_conduction_band_eV": 1.74}]}, "ground_state": {"method": "r²SCAN+rVV10", "program": "our DFT code", "energy_above_hull_meV_per_atom": 7, "magnetic_order": "none"}, "notes_on_the_results": {"notes": ["As the Fermi level rises through the gap, the defect's charge goes from +1 to −1. (+1/−1) lies 0.04 eV above the valence-band top and 1.74 eV below the conduction-band bottom. It takes more than one electron at once, but there the charge 0 lies 0.01 eV higher by a hydrogen-like estimate, so near that a negative U isn't shown.", "Counting from the valence-band top, the study from r²SCAN+rVV10's energies, in the same gap, has (0/−1) shallow, about 0.031 eV from the valence-band top by a hydrogen-like model.", "At a charge of −1, it has 3 Hf at 2.04 Å, where S had 3 Hf at 2.54 Å, and lies 0.7 Å off the site. At a charge of +1, it has 1 S at 1.86 Å and 3 Hf at 2.11 to 2.42 Å, where S had 3 Hf at 2.54 Å, and lies 1.4 Å off the site.", "In HSE06 some of the charge is in a band at a charge of 0, so that state is left out.", "These further numbers aren't settled. A state at a charge of 0 isn't counted, since some of the charge is in a band. If it is counted, then by HSE06's own states, at +1, 0 and −1, (0/−1) lies 0.14 eV above the valence-band top. The energy of so spread a hole depends on the cell. At its one k-point, the perfect crystal's highest filled level lies 0.07 eV below the valence-band top, and the hole gains up to 0.12 eV by exchange with itself.", "A charge of 0 came out stable in r²SCAN, and here its energy is only an estimate, so the level that skips it may be false.", "The level (+1/−1) lies so near the valence-band top that the charge +1 may not be stable.", "The remaining notes are on the crystal's structure and ground state.", "The crystal lies 7 meV per atom above another structure of this formula, in space group P-3m1."]}, "run_times": {"this_property": ["Our DFT code, r²SCAN single point, 2 runs (3 atoms): 3 s (196 k-points) and 4 s (500 k-points) on 4 vCPUs (AMD EPYC).", "Our DFT code, r²SCAN single point with band energies, 3 runs (3 atoms): from 5 s (196 k-points, bands at 16 k-points) to 6 s (196 k-points, bands at 99 k-points) on 4 vCPUs (AMD EPYC), summing to 16 s.", "Our DFT code, HSE06 single point with band energies (3 atoms, 256 k-points, bands at 3 k-points): 31 s on 16 vCPUs (AMD EPYC).", "Our DFT code, r²SCAN DFPT Γ-point phonons, permittivity and Born charges with their ground state (3 atoms, 242 k-points, further k-points of its own for the field's response): 21 s on 4 vCPUs (AMD EPYC).", "pydefect, finite-size charge corrections, 13 runs: 2 to 4 s each on 4 vCPUs, summing to 31 s.", "Its runs, timed or not, include those on the perfect crystal, and the semilocal search for the defect's structures."]}}